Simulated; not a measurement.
{"what": "the Ga 2p, Al 2p and O 1s XPS lines at a defect", "defect": "a vacancy of O", "place": "1.1 Å into the amorphous Al₂O₃ from interface 1, the Ga face, (0001), of GaN under Al₂O₃", "stack": "Al₂O₃ on GaN(0001)", "series": ["XPS lines: the O vacancy in a stack of Al₂O₃ on GaN(0001), by its depth at interface 1, the Ga face, (0001), of GaN under Al₂O₃"], "model": "The clean cell has 285 atoms and is 11.5 × 11.5 Å in the plane. It repeats 13 Å of GaN and 11 Å of amorphous Al₂O₃, with no vacuum. The cell is a periodic stack of 13 Å of GaN(0001), at its own r²SCAN lattice in the plane, and 11 Å of amorphous Al₂O₃, of about 3.2 g/cm³. The channel's two faces have 14 Ga–O, 12 N–Al, 3 N–H and 1 Ga–H bonds. The film has just enough oxygen to close every shell. The learned potentials NEP89 and PET-MAD melted the film and cooled it over about 110 ps, with restraints that kept the faces' chosen bonds, the layers and a small dipole, and hindered its crystallising. It was chosen from several such quenches for a clean gap and a weak field in the channel, in r²SCAN. r²SCAN made and undid 24 defects in it, to let it settle, and relaxed its atoms and its period. A real interface has many local structures, and this is only one model. The disorder of so small a cell leaves a built-in field of about 0.9 V/nm in the film, in HSE06, which shifts its levels with depth. The Al₂O₃ has partly ordered, following the crystal, with its O in five planes, so it is no true glass, though its band edges are taken as the glass's.", "method": "XPS binding energies by ΔSCF in VASP 6.6.1, with plane waves to 420 eV and PAW potentials, in the screened hybrid HSE06, the meta-GGA r²SCAN and the GGA PBEsol, each self-consistent. A binding energy is the total energy with one core electron taken from one atom, less the ground state's, with the atoms held. The valence electrons relax about the hole. The hole is spherical and has no spin, and the other core electrons are frozen, so there are no multiplets, spin–orbit splittings, satellites or widths. The structures were relaxed beforehand in our DFT code's HSE06. The runs have the one k-point (¼, ¼, ¼). The electron leaves the cell, and the hole's periodic images are removed by this study's own solution of Komsa and Pasquarello's model, with the layers' calculated optical permittivities. That leaves a lone hole at its nearest interface, with the thick layer on each side going on for ever, and with any layer of under 8.5 Å between them as it is. No layer has free carriers. The defect has the lowest form that a search found near its site, from starts that were built by rule or proposed by learned potentials. It's named as it was built, and its bonds show what it became. Only a few of the added and near atoms have a hole. Most near ones were picked for a bond to an added atom or for the largest change of their potential in our DFT code, so they aren't typical. Each charge has the spin that a search for lower electronic states found in our DFT code, and keeps it with the hole. Of the charges that stayed at the defect, those given are up to three that HSE06 has lowest as the Fermi level crosses the gap of GaN, with the one at its top, and the neutral one of a bare O vacancy. None under −4 was tried, and those over +4 only for some impurities and added protons. The defect's own images are removed by that model too, with static permittivities, and its cell is lined up with the clean stack at the far atoms. The PAW files are Al_GW, Ga_d, H, N and O. VASP's warning from BRMIX comes once, as a charged cell's run starts from neutral atoms' densities, and is harmless there. Where mixing didn't settle, a run went on by direct minimisation, and any error from FEXCP is that first try's.", "known_errors": "Against measurements, this study's HSE06 values (r²SCAN's at metals) were off on average by 0.32 eV (28.4%) in 55 shifts of atoms at interfaces or defects (with the right sign in 50 of the 51 of 0.3 eV or more), 0.33 eV (12.1%) in 16 shifts between layers (with the right sign in 16 of the 16 of 0.3 eV or more) and 0.42 eV (42% of a typical shift of 1 eV) in 38 lines counted from another element's or from a metal's Fermi level. Our marks are 25% with nine right signs in ten for each of the first two groups, and 0.5 eV for the third. By those, the first misses. Without GeO₂'s values, whose miss led us to change Ge's PAW file, the first group was 0.29 eV (26.6%) off, and the first misses. 49 more measured values have no calculated one. A measured peak's assignment to a bonding is itself often inferred, and some were measured on another shell, as Ga's and Ge's 3d. Of the shifts in the first two groups, Ga's 6 were 0.39 eV (55%) off, too small; O's 12 were 0.50 eV (32.1%) off. As a test of the frozen core, HSE06's shifts between gas molecules were set against all-electron ΔSCF in PySCF: Ga 2p was, on average over 2 shifts, 0.08 eV (5%) too large; Al 2p was, on average over 2 shifts, 0.15 eV (12%) off; O 1s was, on average over 15 shifts, 0.02 eV (1%) off. In r²SCAN, a cell of twice the area moved six shifts in three clean stacks by up to 0.04 eV (4% of a shift of 1 eV), and a 4 × 4 mesh of k-points by up to 0.01. A shift between two layers includes this model's interface dipole. Its error can only be judged from the band offsets, which have the functional's own error too. In our DFT code's HSE06 its barrier for holes from GaN into amorphous Al₂O₃, at its (0001) face, is 0.65 eV (60%) under the median of 5 laboratories' measurements, which span 1.4 eV. In our DFT code's HSE06 its barrier for holes from GaN into amorphous Al₂O₃, at its (000-1) face, is 0.56 eV (28%) under one laboratory's measurement. Over this study's defects the size checks average 0.02, 0.03 and 0.07 eV at charges 0, ±1 and ±2 (about 9, 3 and 6% of the initial-state changes), though far-reaching forms have none. At ±3 and ±4, where few have one, the correction for the defect's images averages 0.4 eV (25%). No higher charge has one, so those are the least sure. ", "notes": ["With the defect in charge +2, 8 bonds beyond the defect's own atoms have formed or broken, so the changes include a rearrangement of the stack."], "conventions": "A shift is positive where the binding energy is higher, and counts from a layer's mean line in the clean stack: Ga 2p from that of the GaN and Al 2p and O 1s from that of the amorphous Al₂O₃. A mean line is that of the layer's regular inner atoms, with their mean initial state and the mean screening of up to three of them. A shift's initial-state part is that of the core's Kohn–Sham level in the ground state, and its final-state part is the rest, which comes from how the hole is screened. Each binding energy is calculated as a difference from the same line in a gas, and put on an absolute scale by the measured Al 2p at 79.33 eV in Al(C₅H₇O₂)₃ (as given in Schaaf, Lawrence Berkeley Laboratory preprint LBL-4176, 1975, on an old scale that is probably about 0.2 eV low) and O 1s at 539.9 eV in H₂O (as given in Huang, J. Chem. Theory Comput., 20, 7990, 2024). A shift uses no measured value. The valence edge of GaN is its bulk's, at the layer's middle in the clean stack, in each functional's own bands, and a crystal's includes spin–orbit coupling. Its distance from this cell's last filled level is our DFT code's, with r²SCAN's for PBEsol. A measurement from the Fermi level is higher by that level's height over the edge. An IAO charge is an atom's charge in our DFT code's intrinsic atomic orbitals, in HSE06, without the hole. Atoms keep their numbers in the clean stack. A depth counts from the plane that divides two layers, which an interface's own atoms can lie on either side of. Interface 1 is the Ga face, (0001), of GaN under Al₂O₃. Interface 2 is the N face, (000-1), of GaN under Al₂O₃. Added atoms follow the last. A change is an atom's binding energy with the defect, less its own in the clean stack. Places in Å count from the defect's centre, with z across the layers. A size check is what a cell of twice the area, relaxed again, would add to a line's initial-state part, going by the potential at that atom in our DFT code's HSE06. The values don't include it.", "mean_lines_of_the_clean_stack": [{"line": "Ga 2p", "layer": "GaN", "inner_atoms": 45, "of_which_a_hole_counts_in_the_mean": 1, "shift_eV": "the zero", "Ga 2p binding energy from the valence edge of GaN, less that of gaseous GaCl₃ from the vacuum, eV": {"HSE06": -11.11, "r²SCAN": -10.53, "PBEsol": -10.21}, "standard_deviation_of_their_initial_state_shifts_in_PBEsol_eV": 0.05, "slope_of_the_layer's_initial_state_shifts_along_z_in_PBEsol_eV_per_nm": -0.08, "part of the line that is screening by the other layers, in the continuum model, eV": 0.04}, {"line": "Al 2p", "layer": "amorphous Al₂O₃", "inner_atoms": 27, "of_which_a_hole_counts_in_the_mean": 3, "shift_eV": "the zero", "Al 2p binding energy from the valence edge of GaN, eV": {"HSE06": 72.97, "r²SCAN": 73.52, "PBEsol": 73.71}, "standard_deviation_of_their_initial_state_shifts_in_PBEsol_eV": 0.35, "slope_of_the_layer's_initial_state_shifts_along_z_in_PBEsol_eV_per_nm": 0.7, "part of the line that is screening by the other layers, in the continuum model, eV": -0.1}, {"line": "O 1s", "layer": "amorphous Al₂O₃", "inner_atoms": 40, "of_which_a_hole_counts_in_the_mean": 3, "shift_eV": "the zero", "O 1s binding energy from the valence edge of GaN, eV": {"HSE06": 529.45, "r²SCAN": 530.07, "PBEsol": 530.33}, "standard_deviation_of_their_initial_state_shifts_in_PBEsol_eV": 0.4, "slope_of_the_layer's_initial_state_shifts_along_z_in_PBEsol_eV_per_nm": 0.7, "part of the line that is screening by the other layers, in the continuum model, eV": -0.1}], "the_same_atoms_in_the_clean_stack": [{"atom": "Ga139", "place": "0.8 Å into the GaN from interface 1", "bonds_angstrom": {"N124": 1.945, "N134": 1.949, "O154": 1.952, "N125": 1.961}, "iao_charge": 0.94, "Ga 2p shift, eV": {"HSE06": 0.46, "r²SCAN": 0.43, "PBEsol": 0.39}, "parts_of_PBEsol's_shift_eV": {"initial_state": 0.15, "final_state": 0.24}}, {"atom": "Al275", "place": "2.0 Å into the amorphous Al₂O₃ from interface 1", "bonds_angstrom": {"O165": 1.898, "O151": 1.909, "O176": 1.917, "O154": 1.982, "O197": 2.036, "O267": 2.11}, "iao_charge": 1.28, "Al 2p shift, eV": {"HSE06": 0.16, "r²SCAN": 0.15, "PBEsol": 0.1}, "parts_of_PBEsol's_shift_eV": {"initial_state": 0.28, "final_state": -0.18}}, {"atom": "O181", "place": "3.3 Å into the amorphous Al₂O₃ from interface 1", "bonds_angstrom": {"Al196": 1.836, "Al213": 1.855, "Al252": 1.88}, "bond_angles_degrees": [95, 111, 124], "iao_charge": -0.89, "O 1s shift, eV": {"HSE06": -0.36, "r²SCAN": -0.37, "PBEsol": -0.36}, "parts_of_PBEsol's_shift_eV": {"initial_state": -0.08, "final_state": -0.28}}, {"atom": "O197", "place": "3.2 Å into the amorphous Al₂O₃ from interface 1", "bonds_angstrom": {"Al178": 1.758, "Al230": 1.823, "Al275": 2.036}, "bond_angles_degrees": [94, 127, 134], "iao_charge": -0.89, "O 1s shift, eV": {"HSE06": -0.54, "r²SCAN": -0.53, "PBEsol": -0.52}, "parts_of_PBEsol's_shift_eV": {"initial_state": -0.27, "final_state": -0.25}}], "with_the_defect": [{"charge": "+2", "net_spin_moment_mu_B": 0, "Fermi levels at which our DFT code's HSE06 has it lowest of the charges that stayed at the defect, in eV over the valence edge of GaN where that layer comes nearest, in a gap of 3.21 eV": [0.0, 2.45], "place": "1.1 Å into the amorphous Al₂O₃ from interface 1", "new_bonds_angstrom": {"O155–Al213": 1.84, "Al178–O217": 2.06, "O181–Al276": 1.8, "Al196–O225": 1.83}, "broken_bonds_angstrom": {"Al173–O263": 2.57, "O181–Al213": 2.66, "Al182–O239": 2.71, "Al196–O234": 3.4, "O225–Al252": 2.59}, "atoms_with_a_hole": [{"atom": "Ga139", "which": "2.4 Å from the defect's centre", "place": "1.2 Å into the GaN from interface 1", "bonds_angstrom": {"N134": 1.88, "N125": 1.881, "N124": 1.888}, "bond_angles_degrees": [117, 118, 119], "iao_charge": 0.94, "Ga 2p shift, eV": {"HSE06": 1.56, "r²SCAN": 1.48, "PBEsol": 1.39}, "parts_of_PBEsol's_shift_eV": {"initial_state": 1.39, "final_state": 0.0}, "change_eV": {"HSE06": 1.11, "r²SCAN": 1.05, "PBEsol": 1.0}, "parts_of_PBEsol's_change_eV": {"initial_state": 1.24, "final_state": -0.24}, "size_check_eV": 0.06}, {"atom": "Al275", "which": "2.3 Å from the defect's centre", "place": "2.2 Å into the amorphous Al₂O₃ from interface 1", "bonds_angstrom": {"O176": 1.807, "O165": 1.874, "O151": 1.877, "O197": 1.95, "O267": 1.981}, "iao_charge": 1.33, "Al 2p shift, eV": {"HSE06": 0.72, "r²SCAN": 0.68, "PBEsol": 0.62}, "parts_of_PBEsol's_shift_eV": {"initial_state": 0.79, "final_state": -0.17}, "change_eV": {"HSE06": 0.56, "r²SCAN": 0.53, "PBEsol": 0.53}, "parts_of_PBEsol's_change_eV": {"initial_state": 0.51, "final_state": 0.02}, "size_check_eV": 0.01}, {"atom": "O181", "which": "5.2 Å from the defect's centre", "place": "3.1 Å into the amorphous Al₂O₃ from interface 1", "bonds_angstrom": {"Al276": 1.795, "Al196": 1.816, "Al252": 1.844}, "bond_angles_degrees": [92, 114, 139], "iao_charge": -0.89, "O 1s shift, eV": {"HSE06": 0.6, "r²SCAN": 0.57, "PBEsol": 0.51}, "parts_of_PBEsol's_shift_eV": {"initial_state": 0.71, "final_state": -0.2}, "change_eV": {"HSE06": 0.96, "r²SCAN": 0.93, "PBEsol": 0.87}, "parts_of_PBEsol's_change_eV": {"initial_state": 0.79, "final_state": 0.08}, "size_check_eV": 0.0}, {"atom": "O197", "which": "2.7 Å from the defect's centre", "place": "3.2 Å into the amorphous Al₂O₃ from interface 1", "bonds_angstrom": {"Al178": 1.837, "Al230": 1.845, "Al275": 1.95}, "bond_angles_degrees": [95, 124, 138], "iao_charge": -0.88, "O 1s shift, eV": {"HSE06": 0.2, "r²SCAN": 0.18, "PBEsol": 0.15}, "parts_of_PBEsol's_shift_eV": {"initial_state": 0.44, "final_state": -0.29}, "change_eV": {"HSE06": 0.74, "r²SCAN": 0.71, "PBEsol": 0.68}, "parts_of_PBEsol's_change_eV": {"initial_state": 0.71, "final_state": -0.03}, "size_check_eV": -0.02}], "near_atoms_angstrom": {"Al275": [-1.33, 1.52, 1.07], "Ga139": [0.14, 0.42, -2.34], "O151": [-0.39, 2.55, -0.18], "O197": [0.33, 1.77, 2.07], "O267": [-2.06, -0.09, 1.96], "O165": [-2.63, 1.1, -0.2], "O164": [-2.53, -1.69, 0.01], "N124": [1.47, -0.92, -2.5], "N134": [-1.64, -0.11, -2.62], "O234": [-0.46, -2.45, 2.05], "Ga149": [-2.15, -1.86, -1.87], "Al276": [0.98, -3.06, 1.36], "Al230": [0.9, 3.2, 1.06], "O206": [2.32, -2.0, 1.73], "Al189": [-2.21, -2.07, 1.8], "Ga138": [0.96, -2.76, -1.98], "N125": [0.63, 2.2, -2.69], "O181": [1.0, -4.73, 2.02]}, "PBEsol's initial-state changes of the near atoms' lines, with no hole, eV": {"Al275 2p": 0.51, "Ga139 2p": 1.24, "O151 1s": 0.7, "O197 1s": 0.71, "O267 1s": 0.61, "O165 1s": 0.6, "O164 1s": 0.5, "N124 1s": 0.98, "N134 1s": 0.83, "O234 1s": -0.46, "Ga149 2p": 0.5, "Al276 2p": -0.37, "Al230 2p": 0.94, "O206 1s": 0.86, "Al189 2p": 0.44, "Ga138 2p": 0.65, "N125 1s": 0.67}}, {"charge": "0", "net_spin_moment_mu_B": 0, "Fermi levels at which our DFT code's HSE06 has it lowest of the charges that stayed at the defect, in eV over the valence edge of GaN where that layer comes nearest, in a gap of 3.21 eV": [2.45, 3.21], "place": "1.1 Å into the amorphous Al₂O₃ from interface 1", "new_bonds_angstrom": {"Al178–O217": 2.1}, "broken_bonds_angstrom": {"Al182–O239": 2.57}, "atoms_with_a_hole": [{"atom": "Ga139", "which": "1.8 Å from the defect's centre", "place": "0.6 Å into the GaN from interface 1", "bonds_angstrom": {"N124": 1.988, "N134": 2.008, "N125": 2.047}, "bond_angles_degrees": [101, 101, 107], "iao_charge": 0.56, "Ga 2p shift, eV": {"HSE06": -0.14, "r²SCAN": -0.19, "PBEsol": -0.16}, "parts_of_PBEsol's_shift_eV": {"initial_state": 0.06, "final_state": -0.22}, "change_eV": {"HSE06": -0.59, "r²SCAN": -0.61, "PBEsol": -0.55}, "parts_of_PBEsol's_change_eV": {"initial_state": -0.09, "final_state": -0.46}, "size_check_eV": 0.0}, {"atom": "Al275", "which": "2.2 Å from the defect's centre", "place": "2.1 Å into the amorphous Al₂O₃ from interface 1", "bonds_angstrom": {"O176": 1.817, "O165": 1.862, "O151": 1.882, "O197": 1.952, "O267": 2.05}, "iao_charge": 1.26, "Al 2p shift, eV": {"HSE06": 0.1, "r²SCAN": 0.07, "PBEsol": 0.04}, "parts_of_PBEsol's_shift_eV": {"initial_state": 0.37, "final_state": -0.33}, "change_eV": {"HSE06": -0.05, "r²SCAN": -0.08, "PBEsol": -0.06}, "parts_of_PBEsol's_change_eV": {"initial_state": 0.09, "final_state": -0.15}, "size_check_eV": -0.01}, {"atom": "O181", "which": "5.4 Å from the defect's centre", "place": "3.2 Å into the amorphous Al₂O₃ from interface 1", "bonds_angstrom": {"Al196": 1.81, "Al252": 1.85, "Al213": 1.883}, "bond_angles_degrees": [95, 115, 124], "iao_charge": -0.89, "O 1s shift, eV": {"HSE06": -0.49, "r²SCAN": -0.5, "PBEsol": -0.49}, "parts_of_PBEsol's_shift_eV": {"initial_state": -0.23, "final_state": -0.26}, "change_eV": {"HSE06": -0.14, "r²SCAN": -0.13, "PBEsol": -0.13}, "parts_of_PBEsol's_change_eV": {"initial_state": -0.15, "final_state": 0.02}, "size_check_eV": -0.15}, {"atom": "O197", "which": "2.6 Å from the defect's centre", "place": "3.1 Å into the amorphous Al₂O₃ from interface 1", "bonds_angstrom": {"Al178": 1.807, "Al230": 1.863, "Al275": 1.952}, "bond_angles_degrees": [93, 126, 133], "iao_charge": -0.88, "O 1s shift, eV": {"HSE06": -0.44, "r²SCAN": -0.44, "PBEsol": -0.43}, "parts_of_PBEsol's_shift_eV": {"initial_state": -0.01, "final_state": -0.42}, "change_eV": {"HSE06": 0.1, "r²SCAN": 0.09, "PBEsol": 0.09}, "parts_of_PBEsol's_change_eV": {"initial_state": 0.26, "final_state": -0.17}, "size_check_eV": 0.0}], "near_atoms_angstrom": {"Al276": [0.64, -1.47, 0.63], "Ga139": [0.15, 0.27, -1.73], "Al275": [-1.28, 1.5, 1.02], "O197": [0.39, 1.64, 2.01], "O267": [-2.08, -0.15, 1.94], "O165": [-2.63, 1.13, -0.21], "O151": [-0.52, 2.86, -0.03], "N134": [-1.62, -0.12, -2.6], "O153": [0.91, -2.91, -0.35], "O234": [-0.47, -2.55, 1.66], "O164": [-2.65, -1.69, -0.02], "N124": [1.5, -0.88, -2.64], "O206": [2.22, -1.67, 1.53], "N125": [0.57, 2.1, -2.55], "Ga149": [-2.16, -1.85, -1.89], "Al230": [0.89, 3.22, 1.16], "Al189": [-2.31, -2.08, 1.75], "O181": [1.19, -4.77, 2.13]}, "PBEsol's initial-state changes of the near atoms' lines, with no hole, eV": {"Al276 2p": 0.14, "Ga139 2p": -0.09, "Al275 2p": 0.09, "O197 1s": 0.26, "O267 1s": 0.2, "O165 1s": 0.19, "O151 1s": 0.17, "N134 1s": -0.1, "O153 1s": -0.02, "O234 1s": -0.05, "O164 1s": 0.06, "N124 1s": -0.22, "O206 1s": 0.0, "N125 1s": -0.1, "Ga149 2p": -0.04, "Al230 2p": 0.21, "Al189 2p": 0.07}}], "agreement_of_the_functionals_on_the_changes": {"margin": 0.1, "all methods": {"on_each_atom's_sign": {"agree": 6, "disagree": 0, "too_close_to_tell": 2}, "on_each_pair's_order": {"agree": 27, "disagree": 0, "too_close_to_tell": 1}}, "r²SCAN against HSE06": {"on_each_atom's_sign": {"agree": 6, "disagree": 0, "too_close_to_tell": 2}, "on_each_pair's_order": {"agree": 27, "disagree": 0, "too_close_to_tell": 1}, "mean_difference": -0.025, "mean_absolute_difference_as_percent_of_the_mean_size": 5.2, "mean_absolute_difference_in_changes_between_atoms_as_percent_of_their_mean_size": 3.1}, "PBEsol against HSE06": {"on_each_atom's_sign": {"agree": 6, "disagree": 0, "too_close_to_tell": 2}, "on_each_pair's_order": {"agree": 27, "disagree": 0, "too_close_to_tell": 1}, "mean_difference": -0.0325, "mean_absolute_difference_as_percent_of_the_mean_size": 8.5, "mean_absolute_difference_in_changes_between_atoms_as_percent_of_their_mean_size": 8.5}}, "median minutes for one hole on 32 CPUs, with each functional starting from the last one's orbitals": {"PBEsol": 5.1, "r²SCAN": 4.9, "HSE06": 45.3}, "run_times": ["single points of the ground state in VASP, in PBEsol, then r²SCAN, then HSE06, 3 runs (284 to 285 atoms): 3,761 to 6,645 s each on 32 vCPUs (AMD EPYC).", "single points with a core hole in VASP, in PBEsol, then r²SCAN, then HSE06, 19 runs (284 to 285 atoms): 2,356 to 4,098 s each on 32 vCPUs (AMD EPYC, Intel Xeon)."]}